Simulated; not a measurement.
{"formula": "Gd2Fe17", "space_group": "R-3m", "property": "electric field gradients and quadrupole couplings", "method": {"name": "r²SCAN", "program": "dft", "known_error": "In our tests on 74 crystals, none a known magnet or with a U, 83 quadrupole couplings lay typically 10% from the measured ones, but small ones can be far off, and in four salts with nearly degenerate d orbitals Fe's Mössbauer splittings were mostly 1.6 to 3 times too large."}, "notes": ["The gradients are for atoms at rest. Vzz is the tensor's principal value of largest size. A coupling is the size of eQVzz/h, for the isotope's tabulated quadrupole moment Q (Stone, IAEA, INDC(NDS)-0833, 2021). A site's number counts its element's sites in the structure's order.", "Spin–orbit coupling is left out, which can move the gradients at and beside Gd. In our tests it moved some heavy elements' by next to nothing, and Bi's in Bi₂Se₃ by over half.", "The gradient at Gd is less sure than the known error says: in our tests on three metals, Gd's was 0.4 to 1.6 times the measured one.", "The gradients are those of the magnetic state, whose order, uneven filling of the orbitals or slight distortion can give a site a gradient or an asymmetry that the structure's symmetry forbids. Where it makes a site's atoms differ, the largest is given. An NQR line leaves out the hyperfine field of that order, which would split it.", "The remaining notes are on the crystal's structure and ground state.", "r²SCAN puts the magnetic metals Cr, Fe and Co too low in energy beside many of their compounds, so one that has been made can seem unstable, most of all where that element is among its competing phases.", "r²SCAN can give a metal moments that are too large, or that the real one lacks, and can choose the wrong order."], "caution": "Some of these results are doubtful; see the notes after them.", "structure": {"cell": {"a": 8.582, "c": 12.369}, "sites": [["Gd", "6c", 0, 0, 0.3402], ["Fe", "6c", 0, 0, 0.0966], ["Fe", "9d", 0.5, 0, 0.5], ["Fe", "18f", 0.2918, 0, 0], ["Fe", "18h", 0.166, 0.834, 0.1783]], "relaxed_in": "r²SCAN", "starting_structure": "a measured one from the Crystallography Open Database"}, "values": {"sites": {"Gd": {"Vzz_1e21_V_per_m2": 6.15, "asymmetry": 0.0, "Vzz_axis": "along c (towards a neighbouring Fe)", "isotope": "155Gd", "quadrupole_coupling_size_MHz": 189, "highest_NQR_line_MHz": 94.4}, "Fe1": {"Vzz_1e21_V_per_m2": -0.22, "asymmetry": 0.0}, "Fe2": {"Vzz_1e21_V_per_m2": 4.02, "asymmetry": 0.65}, "Fe3": {"Vzz_1e21_V_per_m2": 5.14, "asymmetry": 0.59}, "Fe4": {"Vzz_1e21_V_per_m2": -6.48, "asymmetry": 0.13}}}, "ground_state": {"method": "r²SCAN", "program": "dft", "energy_above_hull_meV_per_atom": 5, "magnetic_order": "ferrimagnetic"}, "notes_on_the_results": {"notes": ["At Fe1, Fe2, Fe3 and Fe4, a coarser mesh of k-points may change the gradient by up to a quarter, or by 0.04 × 10²¹ V/m² where it is small."]}, "run_times": {"this_property": ["r²SCAN single point with electric field gradients, 2 runs (19 atoms, spin-polarised): 62 s (400 k-points) and 1.7 min (864 k-points) on 16 vCPUs (AMD EPYC)."]}}